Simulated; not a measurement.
{"formula": "VCr2Ga", "space_group": "Ama2", "property": "Bader charges", "method": {"name": "r²SCAN, with Bader's analysis of the density", "program": "our DFT code", "known_error": "In our tests on over 100 crystals, our DFT code's and VASP's mean charges of an element differed by 0.01 e in the median, and by about 0.3 e at most, in perchlorates, where our DFT code's match a calculation with all the electrons."}, "notes": ["Sites are numbered by element in the order of the structure's list, and are given only where an element's atoms differ by 0.05 e or more.", "A Bader charge is not an oxidation state: in a salt it's usually smaller, and in an alloy it also counts how the atoms share the space.", "Our own script averages the atoms' charges, and gives any maximum of the density on a bond between two like atoms of a non-metal or metalloid to those atoms.", "Electrons between the atoms, as in an electride, count as an atom's unless the density has a maximum there.", "The remaining notes are on the crystal's structure and ground state.", "r²SCAN puts the magnetic metals Cr, Fe and Co too low in energy beside many of their compounds, so one that has been made can seem unstable, most of all where that element is among its competing phases.", "r²SCAN can give a metal moments that are too large, or that the real one lacks, and can choose the wrong order.", "r²SCAN's large moments on Cr made several metals' volumes over 5% too large in our tests."], "caution": "The crystal's structure or ground state is in some doubt; see the notes after the results.", "values": {"mean_charges_e": {"V": 0.56, "Cr": 0.17, "Ga": -0.91}, "charges_of_unlike_sites_e": {"Cr1": 0.21, "Cr2": 0.14}, "mean_basin_volumes_Å3": {"V": 12.2, "Cr": 13.3, "Ga": 17.2}}, "structure": {"cell": {"a": 4.832, "b": 6.831, "c": 6.81}, "sites": [["V", "4b", 0.25, 0.1248, 0], ["Cr", "4a", 0, 0, 0.3772], ["Cr", "4b", 0.25, 0.3699, 0.2592], ["Ga", "4b", 0.25, 0.2459, 0.6293]], "relaxed_in": "r²SCAN", "starting_structure": "a calculated one from the Open Quantum Materials Database"}, "ground_state": {"method": "r²SCAN", "program": "our DFT code", "energy_above_hull_meV_per_atom": 59, "magnetic_order": "ferrimagnetic", "kind_of_order_is_decided_in_this_method": false}, "notes_on_the_results": {"notes": ["The remaining notes are on the crystal's structure and ground state.", "Another structure of this formula, one built by analogy with a form of Mn₂VGa, in space group Fm-3m, lies 43 meV per atom below the crystal.", "The magnetic order is undecided, since the lowest states are too close to rank with confidence.", "In its magnetic order, a distortion strains the crystal by up to 0.6% and shifts atoms by up to 0.06 Å, which is averaged out in the structure that is given."]}, "run_times": {"this_property": ["Our DFT code, r²SCAN single point with Bader charges (8 atoms, 768 k-points, spin-polarised): 95 s on 16 vCPUs (AMD EPYC)."]}}